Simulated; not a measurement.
{"formula": "RbGe2N3", "space_group": "Cmc2_1", "property": "effective masses", "method": {"name": "r²SCAN without spin–orbit coupling or phonons, as the bare bands' conductivity masses, averaged over each edge's carriers at 300 K", "program": "The DFT code and BoltzTraP2 26.3.1", "known_error": "In our tests against HSE06 with spin–orbit coupling, r²SCAN's mean masses were 8% off for the electrons of 12 semiconductors and 13% off for the holes of nine, which were mostly too light."}, "notes": ["A carrier's mass is the harmonic mean over directions.", "The distance to the next band is the least at one k-point, among the states within 0.1 eV of the edge.", "The remaining notes are on the crystal's structure and ground state.", "One of its competing phases is an azide, and r²SCAN makes azides too stable beside N₂. So an azide can seem stable though the real one would release energy by giving off N₂.", "The gap in r²SCAN is typically 20 to 30% too narrow, by our tests."], "values": {"electron_mass_mₑ": 0.23, "electron_masses_by_direction_mₑ": {"along c": 0.22, "along b": 0.22, "along a": 0.25}, "electron_density_of_states_mass_mₑ": 0.23, "effective_density_of_conduction_states_at_300_K_per_cm3": 2.7e+18, "conduction_bottom_at": "Γ", "distance_to_the_next_conduction_band_eV": 1.89, "hole_mass_mₑ": 1.6, "hole_masses_by_direction_mₑ": {"along a": 0.9, "along c": 2.2, "along b": 3.6}, "hole_density_of_states_mass_mₑ": 1.7, "effective_density_of_valence_states_at_300_K_per_cm3": 5.7e+19, "valence_top_at": "Γ", "distance_to_the_next_valence_band_eV": 0.25}, "structure": {"cell": {"a": 10.056, "b": 6.013, "c": 5.324}, "sites": [["Rb", "4a", 0, 0.1508, 0], ["Ge", "8b", 0.1745, 0.3606, 0.4897], ["N", "4a", 0, 0.3215, 0.509], ["N", "8b", 0.2415, 0.3833, 0.1575]], "relaxed_in": "r²SCAN", "starting_structure": "a calculated one from the Alexandria database"}, "ground_state": {"method": "r²SCAN", "program": "dft", "energy_above_hull_meV_per_atom": 7, "magnetic_order": "none"}, "run_times": {"this_property": ["r²SCAN single point with band energies, 2 runs (12 atoms, 72 k-points): 15 s (bands at 60 k-points) and 24 s (bands at 88 k-points) on 4 vCPUs (Intel Xeon).", "r²SCAN single point with band energies, 4 runs (12 atoms, 72 k-points): from 11 s (bands at 132 k-points) to 28 s (bands at 320 k-points) on 16 vCPUs (Intel Xeon), summing to 68 s.", "BoltzTraP2, band interpolation and Boltzmann transport (12 atoms, 3 bands, 458 irreducible k-points): 19 s on 4 vCPUs (AMD EPYC).", "Together these used 22 vCPU-minutes."]}}